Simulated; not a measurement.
{"formula": "Mn3Pt", "space_group": "P-4m2", "property": "relaxed structure and formation energy", "method": {"name": "r²SCAN", "program": "dft", "known_error": "On magnetic metals in our tests, it missed measured formation enthalpies by 0.08 eV per atom and volumes by 2% on average. Its competing phases and elements may have used one too. Put on one zero, their energies agreed within 0.13 meV per atom in nine of ten, but about one magnetic run in fifty ended in another state."}, "notes": ["A learned potential took the relaxation's first steps, and DFT finished it. No distortion of lower symmetry was looked for, except any that an order of spins or orbitals brings, so the crystal may be unstable against one.", "The values with spin–orbit coupling rest on a further run, with no atom moved and the spins started along c. All the others leave it out.", "The hull is built from a list of measured and predicted phases of these elements, in the same method. Most of those were relaxed by a learned potential and then loosely by DFT, which in a few left the potential's cell as it was.", "In our tests the cohesive energies of 22 transition metals missed by 0.4 eV per atom on average, and a compound carries its elements' errors in proportion.", "The states at the Fermi level are averaged over about 0.1 eV.", "A label such as Mn1 counts that element's sites, in the structure's order.", "The formation energy is relative to antiferromagnetic δ-Mn (lower in r²SCAN than its usual form) and fcc Pt.", "A real form can lie above another if it is made at high pressure or temperature. DFT can also misrank two forms, as r²SCAN puts rutile above anatase, and hcp Co above bcc.", "r²SCAN can give a metal moments that are too large, or that the real one lacks, and can choose the wrong order.", "r²SCAN's large moments on Mn made several metals' volumes over 5% too large in our tests."], "values": {"formation_energy_eV_per_atom": -0.468, "energy_above_hull_meV_per_atom": 12, "cohesive_energy_eV_per_atom": 4.31, "band_gap_eV": 0.0, "states_at_fermi_level_per_eV_per_atom": 0.59, "unenhanced_sommerfeld_coefficient_mJ_per_K2_per_mol_of_atoms": 1.38, "density_g_per_cm3": 10.25, "volume_Å3_per_atom": 14.57, "magnetic_order": "antiferromagnetic", "kind_of_order_is_decided_in_this_method": true, "net_moment_μB_per_formula_unit": 0.0, "formation_energy_with_spin_orbit_eV_per_atom": -0.46, "band_gap_with_spin_orbit_eV": 0.0, "states_at_fermi_level_with_spin_orbit_per_eV_per_atom": 0.59, "dimensions_of_bonding": 3, "is_polar": false, "nearest_neighbours_Å": {"Mn–Pt": 2.69, "Mn–Mn": 2.7}, "neighbours": {"Mn1": "4 Pt at 2.69 Å and 8 Mn (4 at 2.72 and 4 at 2.82 Å) [cuboctahedron]", "Mn2": "8 Mn (4 at 2.70, 2 at 2.72 and 2 at 2.82 Å) and 4 Pt (2 at 2.72 and 2 at 2.82 Å) [cuboctahedron]", "Pt": "12 Mn (4 at 2.69, 4 at 2.72 and 4 at 2.82 Å) [cuboctahedron]"}, "shortest_distances_of_other_pairs_Å": {"Pt–Pt": 3.81}, "lowest_mixture_of_other_formulas": [{"formula": "MnPt", "space_group": "P4/mmm", "share_of_atoms": 0.5, "formation_energy_eV_per_atom": -0.76, "structure_is_from": "the Materials Project"}, {"formula": "Mn", "share_of_atoms": 0.5}], "energy_above_that_mixture_meV_per_atom": -88}, "measured": ["Measured at an unlisted temperature, in space group Pm-3m: a = 3.833 Å (Krén et al., Physical Review 171, 574, 1968; COD 1522202). The relaxed volume is 3.5% larger. The relaxed crystal is less symmetric than the measured one: its cell's shape differs by strains of up to 3.7%, and its atoms are displaced by up to 0.07 Å.", "The measured magnetic order is antiferromagnetic, in a triangular pattern (quoted by Ibuka et al., arXiv:1707.00997, 2017).", "The measured ordered moment of its Mn atoms is 3 ± 0.3 μB, at 77 K, by neutron diffraction, on a powder (Krén et al., Physical Review, 1968).", "The measured Néel temperature is 475 K (quoted by Ibuka et al., arXiv:1707.00997, 2017).", "The measured resistivity is 65 μΩ cm, at 300 K, by electrical transport, on a single crystal (Zuniga-Cespedes et al., arXiv:2209.05865, 2022).", "A real order can be non-collinear, or repeat over a longer distance than any of the few arrangements that are calculated.", "An ordered moment that is measured by neutrons includes the orbital part, and in an antiferromagnet is lowered by zero-point fluctuations of the spins, while a calculated one is the spin within a sphere.", "Measured on Mn3Pt (cubic L1_2, Pm-3m): band gap 0 eV (metallic, no gap).", "Measured on Mn3Pt (Pm-3m): volume 14.08 Å³/atom (diffraction)."], "structure": {"cell": {"a": 3.807, "c": 4.022}, "sites": [["Mn", "1a", 0, 0, 0], ["Mn", "2g", 0, 0.5, 0.482], ["Pt", "1b", 0.5, 0.5, 0]], "relaxed_in": "r²SCAN", "before_relaxation": {"source": "a measured one from the Crystallography Open Database", "space_group": "Pm-3m", "cell": {"a": 3.833}, "sites": [["Mn", "3c", 0, 0.5, 0.5], ["Pt", "1a", 0, 0, 0]]}}, "notes_on_the_results": {"notes": ["The crystal's relaxation began in space group Pm-3m with 4 atoms in the primitive cell, and didn't keep that symmetry.", "The crystal lies 12 meV per atom above another structure of this formula, one built by analogy with a form of Ni₃Pt, in space group I4/mmm. That structure has a formation energy of −0.479 eV per atom and 14.6 Å³ per atom, and is listed with 4 atoms in its primitive cell. On its own mesh of k-points, that structure's gap is zero in r²SCAN."]}, "run_times": {"relaxation_and_ground_state": ["r²SCAN single point, 9 runs (spin-polarised): from 5 s (4 atoms, 256 k-points) to 26 s (8 atoms, 726 k-points) on 4 vCPUs (AMD EPYC), summing to 1.7 min.", "r²SCAN relaxation (4 atoms, 686 k-points, spin-polarised, 6 steps): 10 s on 4 vCPUs (AMD EPYC).", "r²SCAN relaxation, 3 runs (spin-polarised): from 7 s (8 atoms, 7×7×7 k-mesh, 6 steps) to 9 s (8 atoms, 294 k-points, 6 steps) on 16 vCPUs (AMD EPYC), summing to 25 s.", "r²SCAN single point with band energies (8 atoms, 726 k-points, bands at 175 k-points, spin-polarised): 19 s on 16 vCPUs (AMD EPYC).", "r²SCAN single point with density of states (8 atoms, 216 k-points, 1,728-point k-mesh for the density of states, spin-polarised): 7 s on 16 vCPUs (AMD EPYC).", "r²SCAN+SOC single point with density of states (8 atoms, 216 k-points, 1,728-point k-mesh for the density of states): 80 s on 16 vCPUs (AMD EPYC).", "Together these used 42 vCPU-minutes."]}}